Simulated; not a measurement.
{"formula": "Sn2GeF6", "space_group": "P-1", "property": "band gap under pressure", "method": {"name": "r²SCAN, from cells of slightly less and more volume with the shape and atoms relaxed, at 0 K", "program": "dft", "known_error": "In our tests of r²SCAN on nine mostly stiff crystals without moments, the gap's dE/d ln V was on average 1.0 eV from the measured one and its dE/dP 7 meV per GPa, though a soft crystal's error per GPa can be many times that."}, "notes": ["The slopes leave out spin–orbit coupling, which can change them.", "The remaining notes are on the crystal's structure and ground state.", "The gap of a halide in r²SCAN is typically 25 to 35% too narrow, by our tests."], "structure": {"cell": {"a": 6.992, "b": 7.176, "c": 7.226, "alpha": 86.64, "beta": 85.49, "gamma": 62.11}, "sites": [["Sn", "2i", 0.0809, 0.0355, 0.2592], ["Sn", "2i", 0.4148, 0.3654, 0.2692], ["Ge", "2i", 0.2606, 0.2751, 0.8008], ["F", "2i", 0.1266, 0.3499, 0.2736], ["F", "2i", 0.1751, 1.0119, 0.5245], ["F", "2i", 0.2286, 0.6901, 0.2856], ["F", "2i", 0.3252, 0.442, 0.9493], ["F", "2i", 0.3317, 0.3984, 0.5909], ["F", "2i", 0.4404, 0.9372, 0.1949]], "relaxed_in": "r²SCAN", "starting_structure": "a calculated one from the Alexandria database"}, "values": {"gap_slope_with_pressure_meV_per_GPa": -116, "gap_slope_with_log_volume_eV": 1.57, "least_direct_gap_slope_with_log_volume_eV": 1.01, "hydrostatic_bulk_modulus_GPa": 13.5}, "ground_state": {"method": "r²SCAN", "program": "dft", "energy_above_hull_meV_per_atom": 34, "band_gap_eV": 3.74, "band_gap_with_spin_orbit_eV": 3.72, "magnetic_order": "none"}, "notes_on_the_results": {"notes": ["With 2% less and more volume (steps of 0.02 in ln V), and the shape and atoms relaxed, the pressure changes by +0.29 and −0.25 GPa, which is a bulk modulus of 13.5 GPa. Each 1% of volume changes a by 0.50%, b by 0.26% and c by 0.21%, and the angles too.", "The r²SCAN gap changes by −30 meV when squeezed and by +33 meV when stretched, so dE/d ln V is 1.57 eV and dE/dP is −115.9 meV per GPa.", "The least direct gap changes by −18 meV when squeezed and by +22 meV when stretched, so its dE/d ln V is 1.01 eV and its dE/dP is −74.8 meV per GPa."]}, "run_times": {"this_property": ["r²SCAN relaxation in a fixed cell, 9 runs (18 atoms, 140 k-points): from 15 s (1 step) to 49 s (6 steps) on 16 vCPUs (AMD EPYC), summing to 5.3 min.", "r²SCAN single point with band energies, 3 runs (18 atoms, 36 k-points, bands at 39 k-points): 8 to 9 s each on 16 vCPUs (AMD EPYC), summing to 26 s.", "Together these used 92 vCPU-minutes."]}}